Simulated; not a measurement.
{"formula": "HfCo3Al2", "space_group": "P4/mmm", "property": "magnetic ground state among collinear orders", "method": {"name": "r²SCAN", "program": "dft", "known_error": "On metals of V to Ni other than oxides and halides in our tests, it told rightly whether a magnet has a net moment or is an antiferromagnet in 82 of 96, made strong magnets' net moments 14% too large on average, and gave moments to 13 of 22 that have no magnetic order. Its competing phases and elements may have used any of our builds. Put on one zero, their energies agreed within 0.13 meV per atom in nine of ten, but about one magnetic run in fifty ended in another state."}, "notes": ["The moments are spins alone, and a site's is that within a sphere whose radius is about 0.4 of its atom's shortest bond.", "A label such as Co1 counts that element's sites, in the structure's order.", "The values with spin–orbit coupling rest on a further run, with no atom moved and the spins started along c. All the others leave it out.", "r²SCAN puts the magnetic metals Cr, Fe and Co too low in energy beside many of their compounds, so one that has been made can seem unstable, most of all where that element is among its competing phases.", "Plain r²SCAN's moments in the antiferromagnetic metals that we tested were about right where the measured ones are large, but 1 to 2 μB too high where those are about 2 μB or less. Plain r²SCAN also gives moments, small or large, to many metals that have no magnetic order."], "caution": "Some of these results are doubtful; see the notes after them.", "structure": {"cell": {"a": 2.952, "c": 8.941}, "sites": [["Hf", "1a", 0, 0, 0], ["Co", "1d", 0.5, 0.5, 0.5], ["Co", "2h", 0.5, 0.5, 0.1846], ["Al", "2g", 0, 0, 0.3445]], "relaxed_in": "r²SCAN", "starting_structure": "a guess, made by putting other elements into a known structure and scaling its cell"}, "values": {"magnetic_order": "antiferromagnetic", "kind_of_order_is_decided_in_this_method": true, "net_moment_μB_per_formula_unit": 0.0, "site_moments_μB": {"Co1": [0.85, -0.85], "Co2": [1.06, -1.06]}, "with_spin_orbit": {"sizes_of_spin_moments_μB": {"Co": {"from": 0.83, "to": 1.04}}}, "without_it_on_the_same_k_points": {"sizes_of_spin_moments_μB": {"Co": {"from": 0.83, "to": 1.05}}}, "list_of_orders": [{"order": "the ground state's order (spins opposed in none of the Co1–Co2 pairs at 2.82 Å, half of the Co1–Co1 pairs at 2.95 Å and none of the Co2–Co2 pairs at 3.30 Å)", "energy_meV_per_magnetic_atom": -18.3}, {"order": "spins opposed in all of the Co1–Co2 pairs at 2.82 Å, none of the Co1–Co1 pairs at 2.95 Å and none of the Co2–Co2 pairs at 3.30 Å", "energy_meV_per_magnetic_atom": -1.3}, {"order": "parallel spins (0.5 to 0.9 μB on Co)", "energy_meV_per_magnetic_atom": 0}]}, "ground_state": {"method": "r²SCAN", "program": "dft", "energy_above_hull_meV_per_atom": 118}, "notes_on_the_results": {"notes": ["By their coarse meshes of k-points, the list's energies can be several meV off.", "Another structure of this formula, one from Alexandria in space group P-3m1, lies 66 meV per atom below the crystal.", "Spins are parallel out to 2.82 Å, and opposed in half of the Co1–Co1 pairs at 2.95 Å and in half of the Co2–Co2 pairs at 2.95 Å. The spins form alternating (100) layers, 3.0 Å apart.", "This is the lowest state found from 21 collinear starts. The list's distances and energies, per Co, are from rougher runs with fewer k-points, on one structure close to the final one. With the two compared states relaxed and with the full k-points, this state lies 20 meV per Co below the state that parallel spins led to. Some spins of a parallel start turned over by themselves, so there is no relaxed parallel state to compare with. The list leaves out further states, from +16.1 up.", "In its magnetic order, a distortion strains the crystal by up to 1.7%, which is averaged out in the structure that is given."]}}